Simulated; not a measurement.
{"case": "As in place of Ge or Si at the interface of NiSi₀.₅Ge₀.₅(10-1) on Si₀.₅Ge₀.₅(111)", "method": "The results below are calculated by density functional theory, and not measured. Each follows the name of its functional. The learned potential PET-MAD relaxed 366 starting structures. From its lowest, undistorted sites and displacements of the best, r²SCAN in our DFT code (PAW, 500 eV, Gaussian smearing of 0.1 eV) relaxed 35 to 0.02 eV/Å on a shifted 3×3 k-mesh, and gave the listed sites' values on 6×5. The slab has a dipole correction. Its two ends are held, at the distance that PET-MAD's relaxation or else the clean cell gave, unless r²SCAN's stress across it was over 0.3 GPa and so reset that. HSE06, also in our DFT code, ran on the whole cell at r²SCAN's structures. Its value is its difference from r²SCAN on 3×3, added to r²SCAN's. Taking that on 2×2 instead moves the energies and shifts that are given by up to 0.01 eV. For 3 of HSE06's sites our DFT code warned that a state with a gap or unpaired electrons might lie lower, which wasn't pursued. Band edges are the bulk crystal's in the same functional, placed in the cell by the potential at its atoms. For the lower density, only each region's lowest site, and any undistorted rival of a distorted one, were relaxed again by r²SCAN in a wider cell, with spin where they had it and values on 3×3. The meshes leave a change of under about 0.03 eV between the densities unresolved. A site has spin only where a moment is given. Nothing has spin–orbit coupling.", "check_against_measurements": "This method failed its check against measurements: r²SCAN missed 14 segregation and partition energies at silicides and germanides by 0.46 eV (root mean square), against 0.28 eV for guessing zero, though nearly all of those rest on one study each and about half weren't at equilibrium. Its shifts at the lowest site missed 22 measured changes in the effective barrier, mostly at unknown densities of dopant, by 0.26 eV, against 0.29 eV for guessing no change, and had the right sign for only 11 of the 15 that were 0.1 eV or more. No measurement tested the segregation energy from the semiconductor's interior, which site is lowest, the barriers themselves, or any value in HSE06 or at the lower density.", "numerical_checks": "In 24 cases at contacts, r²SCAN single points in VASP came within 0.08 eV of our DFT code's for one segregation energy each and any shift, and a finer k-mesh moved those by up to 0.04 eV. A longer search found no lower site for that energy but for a form of Se in Si that only a dense sheet can take. A slab thinner by a fifth moved four dopants' energies at one contact by up to 0.07 eV from the semiconductor's interior and 0.13 eV from the metal's.", "limits": "This is one ordered interface at 0 K, with one dopant atom in each cell. It has no steps, dislocations, vacancies, clusters or second phases, which can dominate a real sample, and nothing tests whether so much of the dopant would dissolve.", "interface": "Calculated figures here are r²SCAN's, unless another method is named. NiSi₀.₅Ge₀.₅ (MnP type, with a = 5.21, b = 3.38 and c = 5.72 Å before straining) is laid with its (10-1) face on Si₀.₅Ge₀.₅(111), and its [1 0 1] direction along the semiconductor's [0 −1 1]. The semiconductor has r²SCAN's own lattice, and the contact is strained to fit it, by +1.4% along that direction and +0.5% across it. That leaves it under a mean tension of 2.2 GPa, which a relaxed film lacks. That stress lowers a dopant's energy inside the contact by about 0.07 eV for each 5 Å³ that it adds, and does the opposite for one that shrinks the crystal. This orientation was picked because it fits a small cell, and needn't be the one in which a real film grows. The SiGe is an ordered stand-in for the random alloy, in which every atom has two Si and two Ge neighbours. The contact's Si and Ge are ordered too. The Si₀.₅Ge₀.₅ ends in a plane of 2 Ge and 2 Si. The next plane has 2 Si and 2 Ge, and the one over it 4 Ni and 2 Ge. At the interface, 2 Si and 1 Ge lie off the contact's own sites, and are counted with it. The bonds from the semiconductor to the contact, up to 1.2 times the sum of the covalent radii, are 2 Ge–Ge of 2.40 to 2.42 Å and 2 Si–Si of 2.38 to 2.44 Å. The slab has 30 Å of the semiconductor under 16 Å of the contact. The contact's far face is held on the strained crystal's sites, and is bare. Hydrogen closes every bond of the semiconductor's far face. The learned potential PET-MAD searched over where each crystal ends and how the two lie, with single atoms of Ni and Si added or removed, and r²SCAN relaxed 10 of its lowest structures. The lowest of those was taken. Short anneals with that potential then found no lower arrangement of the same atoms. The search may have missed a lower structure, and kept only abrupt ones, so any mixing or further reaction of the two crystals is left out. The structure wasn't compared with a measured one.", "definitions": "The segregation energy is that of the cell with As on the lowest site found at the interface, less that with it on the lowest found in one side's interior, both in place of Ge or Si. It is negative where the dopant prefers the interface, which reaches from about 4.6 Å under the boundary to 3.6 Å over it. The boundary is the height at which Si₀.₅Ge₀.₅, below, meets NiSi₀.₅Ge₀.₅. The energies in sites count from that lowest site at the interface. Every cell is neutral and has one dopant, so in an interior too the dopants form a sheet. Its carriers can pass to the other side, 1 to 2 nm away, so that reference isn't a bulk crystal's at a set Fermi level. The shift is the doped cell's barrier for electrons less the clean cell's, from the electrostatic potential at the deep atoms of each side, so that it includes any band bending in the first 1 to 2 nm. The barrier for holes changes by as much the other way. A barrier lies between the Fermi level and a band edge of bulk Si₀.₅Ge₀.₅, and is negative where the Fermi level is in that band. As was also tried in place of Ni or as an interstitial, with DFT only where the potential put that near the lowest. Sites that replace different atoms are compared at the chemical potentials that the crystals Si, Ge and Ni₂SiGe set.", "warnings": ["Some of these results are doubtful; see the notes after them."], "dopant_density_in_1e14_per_cm2": 1.88, "segregation_energy_eV": {"from the interior of Si₀.₅Ge₀.₅": {"r2SCAN": -1.11, "HSE06": -1.18}, "from the interior of NiSi₀.₅Ge₀.₅": {"r2SCAN": -0.63, "HSE06": -0.66}}, "electron_barrier_shift_eV": {"r2SCAN": 0.04, "HSE06": 0.06}, "lowest_site_at_the_interface": {"relaxed_in": "r2SCAN", "place": "the first atomic layer of NiSi₀.₅Ge₀.₅", "sort": "in place of Ge", "height_over_the_boundary_A": 0.8, "neighbours": "1 Ni at 2.26 Å, 2 Ge at 2.40 to 2.48 Å and 1 Si at 2.44 Å", "replaces_atom": 88, "moved_off_that_site_A": 0.5, "largest_move_of_another_atom_A": 0.7}, "partition_energy_eV": {"inside NiSi₀.₅Ge₀.₅ less inside Si₀.₅Ge₀.₅": {"r2SCAN": -0.48, "HSE06": -0.52}}, "barriers_eV": {"r2SCAN": {"clean": {"for electrons": 0.35, "for holes": 0.25}, "doped": {"for electrons": 0.39, "for holes": 0.21}}, "HSE06": {"clean": {"for electrons": 0.48, "for holes": 0.44}, "doped": {"for electrons": 0.54, "for holes": 0.38}}}, "at_a_lower_density_in_r2SCAN": {"dopant_density_in_1e14_per_cm2": 0.94, "segregation_energy_eV": {"from the interior of Si₀.₅Ge₀.₅": -1.1, "from the interior of NiSi₀.₅Ge₀.₅": -0.69}, "electron_barrier_shift_eV": 0.01, "neighbours_at_the_interface": "1 Ni at 2.26 Å, 2 Ge at 2.40 to 2.48 Å and 1 Si at 2.44 Å"}, "sites": [{"relaxed_in": "r2SCAN", "place": "the interior of Si₀.₅Ge₀.₅", "sort": "in place of Ge", "height_over_the_boundary_A": -14.0, "neighbours": "2 Si at 2.44 Å and 2 Ge at 2.50 Å", "replaces_atom": 38, "counts_as_the_interface": false, "energy_eV": {"r2SCAN": 1.11, "HSE06": 1.18}, "raises_the_upper_ends_levels_against_the_lowers_by_eV": {"r2SCAN": 0.4}}, {"relaxed_in": "r2SCAN", "place": "the interior of Si₀.₅Ge₀.₅", "sort": "in place of Si", "height_over_the_boundary_A": -14.0, "neighbours": "2 Si at 2.42 to 2.43 Å and 2 Ge at 2.50 Å", "replaces_atom": 40, "counts_as_the_interface": false, "energy_eV": {"r2SCAN": 1.19}, "raises_the_upper_ends_levels_against_the_lowers_by_eV": {"r2SCAN": 0.44}}, {"relaxed_in": "r2SCAN", "place": "the sixth atomic layer of Si₀.₅Ge₀.₅", "sort": "in place of Ge", "height_over_the_boundary_A": -8.3, "neighbours": "2 Si at 2.44 Å and 2 Ge at 2.50 Å", "replaces_atom": 71, "counts_as_the_interface": false, "energy_eV": {"r2SCAN": 1.06}, "raises_the_upper_ends_levels_against_the_lowers_by_eV": {"r2SCAN": 0.38}}, {"relaxed_in": "r2SCAN", "place": "the third atomic layer of Si₀.₅Ge₀.₅", "sort": "in place of Si", "height_over_the_boundary_A": -4.4, "neighbours": "2 Si at 2.42 to 2.43 Å and 2 Ge at 2.48 Å", "replaces_atom": 76, "counts_as_the_interface": true, "energy_eV": {"r2SCAN": 0.96, "HSE06": 0.99}, "electron_barrier_shift_eV": {"r2SCAN": -0.38, "HSE06": -0.51}}, {"relaxed_in": "r2SCAN", "place": "the first atomic layer of Si₀.₅Ge₀.₅", "sort": "in place of Ge", "height_over_the_boundary_A": -1.2, "neighbours": "2 Si at 2.41 to 2.44 Å and 2 Ge at 2.48 to 2.57 Å", "replaces_atom": 84, "largest_move_of_another_atom_A": 0.8, "counts_as_the_interface": true, "energy_eV": {"r2SCAN": 0.58}, "electron_barrier_shift_eV": {"r2SCAN": -0.13}}, {"relaxed_in": "r2SCAN", "place": "the first atomic layer of NiSi₀.₅Ge₀.₅", "sort": "in place of Ge", "height_over_the_boundary_A": 0.8, "neighbours": "1 Ni at 2.26 Å, 2 Ge at 2.40 to 2.48 Å and 1 Si at 2.44 Å", "replaces_atom": 88, "moved_off_that_site_A": 0.5, "largest_move_of_another_atom_A": 0.7, "counts_as_the_interface": true, "energy_eV": {"r2SCAN": 0.0, "HSE06": 0.0}, "electron_barrier_shift_eV": {"r2SCAN": 0.04, "HSE06": 0.06}}, {"relaxed_in": "r2SCAN", "place": "the first atomic layer of NiSi₀.₅Ge₀.₅", "sort": "in place of Ge", "height_over_the_boundary_A": 0.8, "neighbours": "1 Ni at 2.27 Å and 2 Ge at 2.41 to 2.45 Å", "replaces_atom": 88, "moved_off_that_site_A": 0.6, "counts_as_the_interface": true, "energy_eV": {"r2SCAN": 0.13, "HSE06": 0.17}, "electron_barrier_shift_eV": {"r2SCAN": 0.15, "HSE06": 0.19}}, {"relaxed_in": "r2SCAN", "place": "the first atomic layer of NiSi₀.₅Ge₀.₅", "sort": "in place of Si", "height_over_the_boundary_A": 1.0, "neighbours": "2 Si at 2.43 to 2.61 Å, 2 Ni at 2.44 to 2.54 Å and 1 Ge at 2.50 Å", "replaces_atom": 87, "moved_off_that_site_A": 0.9, "counts_as_the_interface": true, "energy_eV": {"r2SCAN": 0.48}, "electron_barrier_shift_eV": {"r2SCAN": 0.06}}, {"relaxed_in": "r2SCAN", "place": "the first atomic layer of NiSi₀.₅Ge₀.₅", "sort": "in place of Ge", "height_over_the_boundary_A": 1.1, "neighbours": "2 Ni at 2.38 Å and 2 Ge at 2.43 Å", "replaces_atom": 82, "counts_as_the_interface": true, "energy_eV": {"r2SCAN": 0.28}, "electron_barrier_shift_eV": {"r2SCAN": -0.15}}, {"relaxed_in": "r2SCAN", "place": "the interior of NiSi₀.₅Ge₀.₅", "sort": "in place of Ge", "height_over_the_boundary_A": 8.6, "neighbours": "6 Ni at 2.32 to 2.47 Å", "replaces_atom": 136, "counts_as_the_interface": false, "energy_eV": {"r2SCAN": 0.63, "HSE06": 0.66}}, {"relaxed_in": "r2SCAN", "place": "the interior of NiSi₀.₅Ge₀.₅", "sort": "in place of Ge", "height_over_the_boundary_A": 10.4, "neighbours": "6 Ni at 2.32 to 2.47 Å", "replaces_atom": 123, "counts_as_the_interface": false, "energy_eV": {"r2SCAN": 0.63}}], "change_in_an_electrons_potential_energy": {"about": "In r²SCAN, with the dopant on that lowest site: the median over the other atoms in slices of 4 Å, against the deep atoms of Si₀.₅Ge₀.₅.", "height_over_the_boundary_A": [-30, -26, -22, -18, -14, -10, -6, -2, 2, 6, 10, 14, 16], "eV": [0.0, 0.0, 0.0, 0.0, 0.0, 0.0, 0.0, 0.0, 0.05, -0.02, -0.04, -0.04, -0.04]}, "structures": {"about": "Cartesian positions in Å, both relaxed in r²SCAN. The doped one has the lowest site at the interface, and began from PET-MAD's relaxed structure. Atoms count from 1.", "cell": [[0.0, 6.7959, 0.0], [-7.8472, 0.0, 0.0], [0.0, 0.0, 61.7188]], "boundary_z": 38.8, "held_atoms": [1, 2, 3, 4, 13, 14, 15, 16, 25, 26, 27, 28, 126, 127, 128, 129, 130, 131, 132, 133, 145, 146, 147, 148, 149, 150, 151, 152], "clean": ["Si -3.906 2.321 8.062", "Ge -1.944 1.154 8.769", "Ge -1.944 5.625 8.037", "Si -3.906 4.532 8.863", "Si -3.904 4.570 11.219", "Ge -1.942 3.422 11.992", "Ge -1.942 1.106 11.210", "Si -3.903 6.789 12.037", "Si -3.902 0.033 14.403", "Ge -1.940 5.692 15.195", "Ge -1.940 3.374 14.430", "Si -3.901 2.250 15.237", "Si -7.829 2.321 8.062", "Ge -5.868 1.154 8.769", "Ge -5.868 5.625 8.037", "Si -7.829 4.532 8.863", "Si -7.827 4.570 11.219", "Ge -5.865 3.422 11.992", "Ge -5.865 1.106 11.210", "Si -7.827 6.789 12.037", "Si -7.825 0.033 14.403", "Ge -5.863 5.692 15.195", "Ge -5.864 3.374 14.430", "Si -7.825 2.250 15.237", "H -3.906 2.386 6.569", "H -1.944 5.560 6.500", "H -7.829 2.386 6.569", "H -5.867 5.560 6.500", "Si -3.900 2.293 17.605", "Ge -1.938 1.160 18.400", "Ge -1.938 5.640 17.634", "Si -3.900 4.512 18.438", "Si -3.898 4.554 20.808", "Ge -1.935 3.423 21.605", "Ge -1.936 1.108 20.837", "Si -3.897 6.775 21.639", "Si -3.896 0.022 24.008", "Ge -1.933 5.687 24.804", "Ge -1.933 3.370 24.044", "Si -3.894 2.240 24.847", "Si -3.891 2.283 27.218", "Ge -1.930 1.147 28.023", "Ge -1.931 5.635 27.240", "Si -3.897 4.510 28.033", "Si -3.898 4.558 30.398", "Ge -1.944 3.420 31.182", "Ge -1.926 1.091 30.467", "Si -3.894 6.763 31.275", "Si -3.888 0.005 33.658", "Ge -1.907 5.667 34.411", "Ge -1.955 3.369 33.606", "Si -3.898 2.238 34.457", "Si -7.823 2.293 17.605", "Ge -5.861 1.160 18.401", "Ge -5.861 5.640 17.634", "Si -7.823 4.512 18.437", "Si -7.821 4.554 20.807", "Ge -5.859 3.422 21.607", "Ge -5.859 1.108 20.838", "Si -7.821 6.775 21.637", "Si -7.820 0.023 24.006", "Ge -5.859 5.688 24.803", "Ge -5.857 3.370 24.046", "Si -7.819 2.240 24.847", "Si -7.817 2.281 27.219", "Ge -5.852 1.153 28.017", "Ge -5.859 5.638 27.238", "Si -7.817 4.505 28.041", "Si -7.816 4.548 30.409", "Ge -5.849 3.424 31.203", "Ge -5.847 1.101 30.457", "Si -7.800 6.758 31.264", "Si -7.788 0.004 33.639", "Ge -5.835 5.655 34.498", "Ge -5.850 3.370 33.639", "Si 0.010 2.257 34.374", "Si -3.887 2.290 36.835", "Ge -1.939 1.128 37.555", "Ge -1.864 5.598 36.844", "Si -3.779 4.477 37.743", "Si -3.250 4.398 40.062", "Ge -1.366 1.008 39.908", "Si -0.017 2.304 36.712", "Ge -5.905 1.178 37.484", "Ge -5.824 5.570 36.982", "Si -7.809 4.441 37.780", "Si -0.032 4.397 40.213", "Ge -6.777 1.083 39.715", "Ni -7.041 1.016 43.625", "Ni -2.861 2.677 43.672", "Ni -1.629 2.956 41.282", "Ni -5.666 0.993 41.605", "Si -1.393 1.013 42.777", "Ge -4.016 2.609 41.501", "Si -7.208 2.757 42.037", "Ge -4.613 1.006 43.746", "Ni -5.162 2.776 45.259", "Ni -1.363 1.008 45.104", "Si -4.884 1.009 46.758", "Ge -7.519 2.696 45.303", "Si -2.892 2.709 45.951", "Ni -6.908 4.399 43.721", "Ni -2.855 6.140 43.669", "Ni -1.629 5.855 41.274", "Ni -5.728 4.419 41.356", "Si -1.311 4.407 43.018", "Ge -4.003 6.200 41.497", "Si -7.222 6.054 42.050", "Ge -4.546 4.410 43.537", "Ni -5.162 6.037 45.263", "Ni -1.386 4.408 45.219", "Si -4.858 4.407 46.818", "Ge -7.516 6.117 45.295", "Si -2.891 6.105 45.949", "Ni -2.613 1.008 47.487", "Ni -6.414 2.699 47.554", "Ge -0.268 1.008 47.418", "Ni -6.165 1.009 51.337", "Ni -2.096 2.706 51.377", "Ni -0.865 2.705 49.052", "Ni -4.913 1.009 49.025", "Si -0.564 1.009 50.609", "Ge -3.216 2.701 49.153", "Si -6.453 2.704 49.809", "Ge -3.811 1.009 51.281", "Ni -1.909 1.009 55.179", "Ni -5.703 2.708 55.219", "Ni -4.457 2.708 52.899", "Ni -0.663 1.009 52.860", "Si -4.171 1.009 54.442", "Ge -6.812 2.708 52.979", "Si -2.195 2.708 53.636", "Ge -7.401 1.009 55.099", "Ni -2.597 4.407 47.527", "Ni -6.414 6.115 47.555", "Ge -0.247 4.408 47.432", "Ni -6.166 4.407 51.332", "Ni -2.096 6.108 51.377", "Ni -0.865 6.108 49.052", "Ni -4.912 4.407 49.046", "Si -0.570 4.407 50.609", "Ge -3.217 6.112 49.153", "Si -6.453 6.110 49.809", "Ge -3.807 4.407 51.290", "Ni -1.909 4.407 55.179", "Ni -5.703 6.106 55.219", "Ni -4.457 6.106 52.899", "Ni -0.663 4.407 52.860", "Si -4.171 4.407 54.442", "Ge -6.812 6.106 52.979", "Si -2.195 6.106 53.636", "Ge -7.401 4.407 55.099"], "doped": ["Si -3.906 2.321 7.975", "Ge -1.944 1.154 8.682", "Ge -1.944 5.625 7.950", "Si -3.906 4.532 8.775", "Si -3.894 4.558 11.132", "Ge -1.930 3.408 11.906", "Ge -1.931 1.094 11.123", "Si -3.891 6.775 11.951", "Si -3.882 0.009 14.318", "Ge -1.919 5.666 15.111", "Ge -1.919 3.350 14.345", "Si -3.880 2.225 15.153", "Si -7.829 2.321 7.975", "Ge -5.868 1.154 8.682", "Ge -5.868 5.625 7.950", "Si -7.829 4.532 8.775", "Si -7.817 4.558 11.132", "Ge -5.854 3.408 11.906", "Ge -5.855 1.094 11.123", "Si -7.815 6.775 11.951", "Si -7.805 0.009 14.318", "Ge -5.842 5.666 15.111", "Ge -5.843 3.350 14.345", "Si -7.803 2.224 15.153", "H -3.906 2.386 6.481", "H -1.944 5.560 6.412", "H -7.829 2.386 6.481", "H -5.867 5.560 6.412", "Si -3.870 2.257 17.522", "Ge -1.907 1.123 18.318", "Ge -1.907 5.604 17.551", "Si -3.868 4.474 18.355", "Si -3.858 4.507 20.726", "Ge -1.894 3.373 21.525", "Ge -1.896 1.060 20.755", "Si -3.856 6.725 21.558", "Si -3.846 -0.038 23.928", "Ge -1.882 5.626 24.725", "Ge -1.883 3.310 23.964", "Si -3.842 2.179 24.768", "Si -3.831 2.211 27.141", "Ge -1.869 1.074 27.947", "Ge -1.871 5.563 27.162", "Si -3.836 4.438 27.955", "Si -3.830 4.478 30.319", "Ge -1.878 3.338 31.108", "Ge -1.854 1.008 30.392", "Si -3.820 6.681 31.202", "Si -3.804 -0.085 33.588", "Ge -1.827 5.574 34.350", "Ge -1.886 3.279 33.534", "Si -3.820 2.145 34.405", "Si -7.794 2.257 17.522", "Ge -5.830 1.123 18.318", "Ge -5.831 5.604 17.550", "Si -7.791 4.474 18.354", "Si -7.781 4.506 20.725", "Ge -5.818 3.373 21.526", "Ge -5.819 1.060 20.756", "Si -7.780 6.725 21.555", "Si -7.771 -0.038 23.924", "Ge -5.808 5.627 24.723", "Ge -5.806 3.310 23.966", "Si -7.767 2.177 24.766", "Si -7.757 2.207 27.139", "Ge -5.791 1.079 27.940", "Ge -5.799 5.565 27.159", "Si -7.756 4.428 27.961", "Si -7.747 4.457 30.329", "Ge -5.776 3.339 31.128", "Ge -5.776 1.017 30.382", "Si -7.727 6.663 31.181", "Si -7.704 -0.110 33.554", "Ge -5.742 5.557 34.431", "Ge -5.768 3.275 33.565", "Si 0.085 2.145 34.254", "Si -3.812 2.193 36.797", "Ge -1.845 1.043 37.507", "Ge -1.791 5.510 36.792", "Si -3.682 4.377 37.732", "Si -3.020 4.389 40.048", "Ge -1.265 0.952 39.883", "Si 0.058 2.189 36.573", "Ge -5.849 1.052 37.388", "Ge -5.716 5.457 36.923", "Si -7.720 4.317 37.626", "Si 0.358 3.729 39.941", "As -6.696 1.442 39.602", "Ni -7.028 0.974 43.640", "Ni -2.858 2.697 43.662", "Ni -1.553 2.939 41.258", "Ni -5.691 0.993 41.574", "Si -1.398 1.032 42.791", "Ge -4.007 2.649 41.475", "Si -7.191 2.789 42.209", "Ge -4.609 1.020 43.691", "Ni -5.175 2.766 45.254", "Ni -1.377 1.040 45.113", "Si -4.894 1.017 46.760", "Ge -7.523 2.712 45.292", "Si -2.907 2.718 45.944", "Ni -6.910 4.470 43.754", "Ni -2.877 6.150 43.696", "Ni -1.693 5.976 41.356", "Ni -5.745 4.458 41.377", "Si -1.316 4.442 42.989", "Ge -4.032 6.175 41.474", "Si -7.283 6.050 41.982", "Ge -4.551 4.418 43.539", "Ni -5.171 6.068 45.241", "Ni -1.399 4.413 45.210", "Si -4.876 4.418 46.799", "Ge -7.542 6.136 45.324", "Si -2.905 6.121 45.954", "Ni -2.625 1.021 47.493", "Ni -6.424 2.710 47.552", "Ge -0.281 1.018 47.421", "Ni -6.171 1.011 51.333", "Ni -2.102 2.709 51.377", "Ni -0.873 2.714 49.052", "Ni -4.924 1.016 49.024", "Si -0.572 1.015 50.610", "Ge -3.226 2.710 49.155", "Si -6.459 2.710 49.808", "Ge -3.818 1.012 51.284", "Ni -1.909 1.009 55.179", "Ni -5.703 2.708 55.219", "Ni -4.457 2.708 52.899", "Ni -0.663 1.009 52.860", "Si -4.171 1.009 54.442", "Ge -6.812 2.708 52.979", "Si -2.195 2.708 53.637", "Ge -7.401 1.009 55.100", "Ni -2.614 4.418 47.521", "Ni -6.424 6.120 47.551", "Ge -0.264 4.416 47.428", "Ni -6.168 4.411 51.331", "Ni -2.104 6.110 51.377", "Ni -0.877 6.113 49.057", "Ni -4.921 4.413 49.034", "Si -0.574 4.411 50.611", "Ge -3.227 6.119 49.153", "Si -6.461 6.111 49.808", "Ge -3.813 4.409 51.290", "Ni -1.909 4.407 55.179", "Ni -5.703 6.106 55.219", "Ni -4.457 6.106 52.899", "Ni -0.663 4.407 52.860", "Si -4.171 4.407 54.442", "Ge -6.812 6.106 52.979", "Si -2.195 6.106 53.637", "Ge -7.401 4.407 55.100"]}, "notes_on_the_results": {"warnings": ["On some of the other sites r²SCAN's Fermi level reaches a band edge, which limits their shifts."]}, "run_times": ["r²SCAN relaxation in our DFT code, 41 runs (152 to 153 atoms): 239 to 842 s each on 16 vCPUs (AMD EPYC).", "search of the dopant's sites with the learned potential PET-MAD (152 atoms): 852 s on 16 vCPUs (AMD EPYC).", "r²SCAN single point in our DFT code, 31 runs (2 to 152 atoms): 5 to 555 s each on 16 vCPUs (AMD EPYC).", "HSE06 single point in our DFT code, 6 runs (152 atoms): 302 to 833 s each on 60 vCPUs (AMD EPYC, Intel Xeon).", "HSE06 single point in our DFT code, 2 runs (2 atoms): 6 to 7 s each on 16 vCPUs (AMD EPYC).", "HSE06 single point in our DFT code, 6 runs (152 atoms): 179 to 227 s each on 32 vCPUs (AMD EPYC).", "r²SCAN relaxation in our DFT code, 5 runs (304 atoms): 370 to 570 s each on 32 vCPUs (AMD EPYC).", "r²SCAN single point in our DFT code, 5 runs (304 atoms): 423 to 658 s each on 32 vCPUs (AMD EPYC).", "r²SCAN band edges of a bulk crystal in our DFT code, 2 runs (4 atoms): 8 to 9 s each on 16 vCPUs (AMD EPYC).", "HSE06 band edges of a bulk crystal in our DFT code (4 atoms): 20 s on 16 vCPUs (AMD EPYC)."]}